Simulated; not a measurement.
{"formula": "Zr6CoP2", "space_group": "P-62m", "property": "electric field gradients and quadrupole couplings", "method": {"name": "r²SCAN", "program": "dft", "known_error": "In our tests on 74 crystals, 83 quadrupole couplings of various elements lay typically 10% from the measured ones, and within 25% four times in five, though small ones can be far off."}, "notes": ["The gradients are for atoms at rest. Vzz is the tensor's principal value of largest size. A coupling is the size of eQVzz/h, for the isotope's tabulated quadrupole moment Q (Stone, IAEA, INDC(NDS)-0833, 2021). A site's number counts its element's sites in the structure's order.", "The remaining notes are on the crystal's structure and ground state.", "r²SCAN puts the magnetic metals Cr, Fe and Co too low in energy beside many of their compounds, so one that has been made can seem unstable, most of all where that element is among its competing phases."], "caution": "Some of these results are doubtful; see the notes after them.", "values": {"sites": {"Zr1": {"Vzz_1e21_V_per_m2": -3.35, "asymmetry": 0.89, "isotope": "91Zr", "quadrupole_coupling_size_MHz": 14.3, "highest_NQR_line_MHz": 3.84}, "Zr2": {"Vzz_1e21_V_per_m2": -3.07, "asymmetry": 0.24, "isotope": "91Zr", "quadrupole_coupling_size_MHz": 13.1, "highest_NQR_line_MHz": 3.88}, "Co": {"Vzz_1e21_V_per_m2": 7.94, "asymmetry": 0.0, "Vzz_axis": "along c", "isotope": "59Co", "quadrupole_coupling_size_MHz": 80.7, "highest_NQR_line_MHz": 17.3}, "P": {"Vzz_1e21_V_per_m2": -0.45, "asymmetry": 0.0}}}, "structure": {"cell": {"a": 7.36, "c": 3.557}, "sites": [["Zr", "3f", 0.4179, 0, 0], ["Zr", "3g", 0.7504, 0, 0.5], ["Co", "1a", 0, 0, 0], ["P", "2d", "1/3", "2/3", 0.5]], "relaxed_in": "r²SCAN", "starting_structure": "a calculated one from the Alexandria database"}, "ground_state": {"method": "r²SCAN", "program": "dft", "energy_above_hull_meV_per_atom": 49, "magnetic_order": "none"}, "notes_on_the_results": {"notes": ["By Löwdin's projections, Co's d orbitals hold 7.87 electrons, and dxy + dx²−y² − (dxz + dyz)/2 − dz² is +0.10, with z along the axis of Vzz. These counts move charge from anions to cations, so they compare only between sites with like neighbours, and to about 0.03 electron. A positive imbalance makes Vzz more positive, but uneven p orbitals, which aren't counted, often outweigh it.", "At Zr1, Zr2 and P, a coarser mesh of k-points may change the gradient by up to a quarter, or by 0.04 × 10²¹ V/m² where it is small.", "Where the asymmetry is near 1, Vzz's sign and axis say little."]}, "run_times": {"this_property": ["r²SCAN single point with electric field gradients (9 atoms, 2,783 k-points): 19 s on 16 vCPUs (AMD EPYC).", "r²SCAN single point with electric field gradients (9 atoms, 1,458 k-points): 40 s on 4 vCPUs (AMD EPYC).", "r²SCAN single point (9 atoms, 686 k-points): 27 s on 4 vCPUs (AMD EPYC).", "Together these used 9.5 vCPU-minutes."]}}